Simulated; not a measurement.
{"step": "MoO2I2* → MoOI2* + O*", "face": "Mo₃Si(110)", "about": "Part of a network of reactions for the thermal atomic layer deposition of Mo3Si on itself. The slab was cut from the crystal at rev-vdW-DF2's lattice (a = 4.891 Å), and is 6.7 Å thick, with its lowest 44% of atoms held and Si outermost. In rev-vdW-DF2 it had the lowest surface energy of 15 endings of 5 low-index faces that aren't polar, each in its smallest cell, at chemical potentials midway between those of the film's equilibria with its two neighbouring solids. In rev-vdW-DF2's tests of this slab with Cl, CO and an adatom, a finer k-mesh than the energies' moved an energy of adsorption by up to 0.008 eV (0.5%), a wider cell (where the site was the same) by 0.005 eV (0.3%), and more held layers by 0.05 eV (3.1%), where the percentages are of those energies' mean size.", "method": "Plane-wave PAW DFT in our DFT code. rev-vdW-DF2 made the structures and vibrations, from starts that learned potentials proposed, and r²SCAN+rVV10, optB88-vdW and RPBE are single points on those structures. optB88-vdW is close kin to rev-vdW-DF2, so their agreement shows little, and RPBE has no dispersion, so it binds large fragments too weakly. A star marks what is adsorbed. Each fragment is alone in its cell on a clean face, where a film that grows is crowded and rough. Energies are electronic, with no zero-point energy unless they say so. The slab is Mo48Si24, with its lowest 32 atoms held, in a cell of 1.35 nm² by 22.5 Å, with a dipole correction. Its k-mesh is 2×2 shifted for structures and 3×3 shifted for energies, which are extrapolated from a Gaussian smearing of 0.2 eV. Each energy had a search for lower electronic states. rev-vdW-DF2's also tested for a magnet, and the other methods have spin only where it found one. Wavenumbers are with the slab held still, so by the reduced mass the stretch of a bond to one of its atoms is too low, by up to about half where that atom is much the lighter. Reactants and products are each at their lowest found, and apart, from runs that aren't among those timed here. For a metal complex that any cycle doses, a whole silane, H2, O2, O3 and N2O, that is only among the forms in which it lands from the gas. Free molecules and solids were relaxed in rev-vdW-DF2 too, in cells and meshes of their own, and each method has one cutoff for them and the slab. Atoms count as bonded within 1.22 times the sum of their covalent radii plus 0.1 Å, and hollows of different stacking aren't told apart.", "search": "The learned potential PET-MAD began 18 scans and 40 guesses with the bonds half made, and refined the lowest, which it also tried at 24 other places. Another learned potential climbed from 32 copies of the lowest tops. DFT tried 1 of the lowest paths, and a lower one may exist. Moves between sites and conformers are taken to be faster than the step. One calculator jumped between all these structures, which is the likely cause of any warning on its trajectory's energy.", "known_errors": ["Against 15 barriers of small molecules on Ru, Rh, Ir and NiAl, derived from measurements (three are those of functionals that match molecular beams, one of them RPBE), the mean absolute error was 0.41 eV (46% of the mean size) in rev-vdW-DF2, 0.50 (55%) in r²SCAN+rVV10, 0.35 (39%) in optB88-vdW and 0.16 (18%) in RPBE. On average rev-vdW-DF2 put the 7 from the gas 0.56 eV (77%) too low, the 5 splittings on the surface 0.29 eV (31%) too low and the 3 recombinations 0.28 eV (22%) too high. In rev-vdW-DF2, 29 differences between them of over 0.2 eV (0.87 on average) were 58% off, and 86% had the right sign. So rev-vdW-DF2 missed our pass mark (0.2 eV and 25%, with differences under 50% off and 85% right in sign). RPBE met it. Trends between faces are barely tested. No measured case had a halogen, a precursor or a large ligand, or was on Mo or a silicide.", "In all 26 whole reactions that were checked against tabulated enthalpies (of metal halides, carbonyls and RuO₄), all four methods put the way from the gaseous precursor to the film too far uphill, by a mean 1.6 to 1.9 eV a molecule (47% to 57% of the mean size). Their spread doesn't show this error, and how it's shared among the steps is unknown.", "A random 162 steps were searched again on PET-MAD alone, about three times as hard and from another seed. In rev-vdW-DF2 its top was over 0.1 eV lower (about 14% of a typical barrier) in 24, and that much higher in 11. Only 10 of the lower ones were converged saddles that lead to the products, and those were at most 0.5 eV lower.", "As a test of the program alone, VASP made r²SCAN+rVV10 single points on the same structures for 1099 steps of smaller fragments without spin. Its barriers differed from our DFT code's by a mean 0.004 eV (0.6% of their mean size), and by at most 0.03."], "outcome": "The top is a saddle that was converged on DFT's forces, with a negative curvature along its mode. DFT relaxations from its two sides gave the structures before and after it. Those could stop at 0.05 eV/Å, so either may be a shelf and no true minimum.", "top_above_the_reactants_eV": {"rev-vdW-DF2": 0.73, "r²SCAN+rVV10": 0.79, "optB88-vdW": 0.72, "RPBE": 0.67, "range": "0.12 eV, 16% of their mean size (0.07 eV without RPBE)"}, "top_above_the_free_molecule_eV": {"rev-vdW-DF2": -3.2, "r²SCAN+rVV10": -3.41, "optB88-vdW": -3.14, "RPBE": -1.11, "range": "2.30 eV, 85% of their mean size (0.27 eV without RPBE)", "signs": "agree"}, "reaction_energy_eV": {"rev-vdW-DF2": 0.04, "r²SCAN+rVV10": 0.11, "optB88-vdW": 0.05, "RPBE": -0.04, "range": "0.15 eV, of values near zero (0.07 eV without RPBE)", "signs": "differ, but only by RPBE's"}, "rates": {"about": "By transition-state theory, at kT/h over the highest in free energy of the top and the two sides, with no tunnelling, diffusion or count of equivalent paths. Where two fragments meet, a constant is per site, and is to be multiplied by both coverages. The adsorbate's atoms vibrate harmonically on a rigid slab, with imaginary modes and those under 50 cm⁻¹ raised to that, which understates the entropy of what is loosely bound.", "°C": [200, 300, 400], "forward": {"rev-vdW-DF2_zero_point_change_to_the_top_eV": -0.03, "rev-vdW-DF2_prefactor_over_the_top_at_300_°C_per_s": "1.2e+13", "log10_rate_constant_per_s": {"rev-vdW-DF2": [5.6, 7.0, 7.9], "r²SCAN+rVV10": [5.0, 6.4, 7.5], "optB88-vdW": [5.7, 7.0, 8.0], "RPBE": [6.2, 7.4, 8.3], "range": [1.2, 1.0, 0.8], "range_without_RPBE": [0.7, 0.6, 0.5]}}, "backward": {"rev-vdW-DF2_zero_point_change_to_the_top_eV": -0.01, "rev-vdW-DF2_prefactor_over_the_top_at_300_°C_per_s": "5.8e+12", "log10_rate_constant_per_s": {"rev-vdW-DF2": [5.6, 6.9, 7.7], "r²SCAN+rVV10": [5.7, 7.0, 7.8], "optB88-vdW": [5.7, 7.0, 7.9], "RPBE": [5.3, 6.6, 7.5], "range": [0.4, 0.4, 0.4], "range_without_RPBE": [0.1, 0.1, 0.2]}}, "from_the_gas": {"about": "Of an ideal gas that is trapped at every collision, and then either leaves or takes this step, on 15 sites a nm².", "collisions_per_site_and_s_at_10_Pa": [4100.0, 3800.0, 3500.0], "log10_chance_per_collision": {"rev-vdW-DF2": [0.0, 0.0, 0.0], "r²SCAN+rVV10": [0.0, 0.0, 0.0], "optB88-vdW": [0.0, 0.0, 0.0], "RPBE": [0.0, 0.0, 0.0], "range": [0.0, 0.0, 0.0], "range_without_RPBE": [0.0, 0.0, 0.0]}}}, "in_rev-vdW-DF2": {"apart": {"MoO2I2*": "Mo to 3 Mo and 3 Si; I to 1 Mo; I to 1 Mo and 1 Si; O to 1 Mo and 1 Si (×2)", "MoOI2*": "Mo to 3 Mo and 2 Si; I to 1 Mo and 1 Si; I to 1 Mo; O to 1 Mo and 1 Si", "O*": "O to 2 Mo and 1 Si"}, "along_the_path": {"before": {"eV_against_the_top_on_the_structures_mesh": -0.73, "parting_Mo1–O4_Å": 2.06, "bonded": "Mo to 3 Mo and 3 Si; I to 1 Mo and 1 Si (×2); O to 1 Mo and 1 Si (×2)"}, "top": {"eV_against_the_top_on_the_structures_mesh": 0.0, "parting_Mo1–O4_Å": 2.68, "bonded": "Mo to 3 Mo and 3 Si; I to 1 Mo and 1 Si; I to 1 Mo; O to 1 Mo and 1 Si (×2)"}, "after": {"eV_against_the_top_on_the_structures_mesh": -0.21, "parting_Mo1–O4_Å": 3.12, "bonded": "Mo to 3 Mo and 2 Si; I to 1 Mo and 1 Si; I to 1 Mo; O to 2 Mo and 1 Si; O to 1 Mo and 1 Si"}}, "at_the_top": {"bonds_to_the_slab_Å": {"Mo1–Si(s)": [2.39, 2.97, 3.19], "Mo1–Mo(s)": [2.73, 2.76, 2.89], "I2–Mo(s)": [3.03], "I2–Si(s)": [3.05], "I3–Mo(s)": [3.03], "O4–Si(s)": [1.69], "O4–Mo(s)": [2.14], "O5–Si(s)": [1.72], "O5–Mo(s)": [2.21]}, "own_bonds_Å": {"Mo1–I2": 2.93, "Mo1–I3": 2.83, "Mo1–O5": 2.04}, "bader_charge_e": -2.68, "bader_charges_e": {"Mo1": 0.71, "I2": -0.34, "I3": -0.36, "O4": -1.35, "O5": -1.33}, "work_function_eV": {"clean": 4.7, "with_it": 4.97}, "d_band_centre_of_the_bonded_atoms_when_clean_eV": -0.33, "largest_move_of_a_slab_atom_Å": 0.21, "wavenumbers_cm-1": "214i 44 50 61 72 84 97 150 186 204 310 358 454 557 610", "structure_Å": "Mo1 0.00 0.00 0.98; I2 2.64 0.04 2.25; I3 -0.76 2.40 2.27; O4 -2.44 -1.09 1.03; O5 0.21 -2.02 1.17; Mo(s) -0.78 0.83 -1.53; Mo(s) 1.26 -0.58 -1.55; Mo(s) -1.22 -1.92 -0.52; Si(s) 1.40 1.66 -0.01; Si(s) 1.27 -2.78 0.06; Si(s) -2.80 0.24 0.04; Mo(s) 3.73 0.67 -0.51; Mo(s) -0.35 3.54 -0.50"}}, "doubts": ["Some of these results are doubtful; see the notes after them."], "notes_on_the_results": {"doubts": ["On PET-MAD the molecule broke as it landed in 32 of 112 tries, so it probably also has a faster way to split than this one."]}, "run_times": ["a search for a fragment's poses with the learned potential PET-MAD (77 atoms): 1,396 s on 16 vCPUs (Intel Xeon).", "a search for a step's saddles with the learned potential PET-MAD (77 atoms): 718 s on 16 vCPUs (Intel Xeon).", "rev-vdW-DF2 search for a saddle and its ends in our DFT code, with the learned potential PET-MAD choosing the steps (77 atoms): 722 s on 16 vCPUs (Intel Xeon).", "rev-vdW-DF2 relaxation of a slab in our DFT code (72 atoms): 31 s on 16 vCPUs (AMD EPYC).", "rev-vdW-DF2 single point on a slab in our DFT code, with a search for lower electronic states, 3 runs (72 to 77 atoms): 19 to 1,103 s each on 16 vCPUs (AMD EPYC, Intel Xeon).", "r²SCAN+rVV10 single point on a slab in our DFT code, with a search for lower electronic states, 2 runs (72 to 77 atoms): 95 to 190 s each on 16 vCPUs (AMD EPYC, Intel Xeon).", "optB88-vdW single point on a slab in our DFT code, with a search for lower electronic states, 2 runs (72 to 77 atoms): 30 to 116 s each on 16 vCPUs (AMD EPYC, Intel Xeon).", "RPBE single point on a slab in our DFT code, with a search for lower electronic states, 2 runs (72 to 77 atoms): 39 to 100 s each on 16 vCPUs (AMD EPYC, Intel Xeon).", "searches for saddles and their ends with a learned potential, and not DFT (77 atoms): 10 s on one shared H100.", "rev-vdW-DF2 force constants of an adsorbate by finite differences in our DFT code (77 atoms): 437 s on 16 vCPUs (AMD EPYC)."]}